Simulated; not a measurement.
{"formula": "LaPt3Al2", "space_group": "Cmcm", "property": "electric field gradients and quadrupole couplings", "method": {"name": "r²SCAN", "program": "dft", "known_error": "These runs use's own PAW data, which differ from the ground state's."}, "notes": ["The gradients are for atoms at rest. Vzz is the tensor's principal value of largest size. A coupling is the size of eQVzz/h, for the isotope's tabulated quadrupole moment Q (Stone, IAEA, INDC(NDS)-0833, 2021). A site's number counts its element's sites in the structure's order.", "Spin–orbit coupling is left out, which can move the gradients at and beside Pt. In our tests it moved some heavy elements' by next to nothing, and Bi's in Bi₂Se₃ by over half."], "caution": "Some of these results are doubtful; see the notes after them.", "values": {"sites": {"La": {"Vzz_1e21_V_per_m2": 5.02, "asymmetry": 0.02, "isotope": "139La", "quadrupole_coupling_size_MHz": 25.0, "highest_NQR_line_MHz": 5.36}, "Pt1": {"Vzz_1e21_V_per_m2": 16.5, "asymmetry": 0.19, "Vzz_axis": "along b"}, "Pt2": {"Vzz_1e21_V_per_m2": -18.4, "asymmetry": 0.46, "Vzz_axis": "at 35° to its shortest bond (to Al)"}, "Al": {"Vzz_1e21_V_per_m2": 1.77, "asymmetry": 0.66, "isotope": "27Al", "quadrupole_coupling_size_MHz": 6.28, "highest_NQR_line_MHz": 1.76}}}, "structure": {"cell": {"a": 10.212, "b": 8.182, "c": 5.424}, "sites": [["La", "4c", 0, 0.1812, 0.25], ["Pt", "4c", 0, 0.5461, 0.25], ["Pt", "8g", 0.1781, 0.7932, 0.25], ["Al", "8e", 0.2897, 0, 0]], "relaxed_in": "r²SCAN", "starting_structure": "a calculated one from the Alexandria database"}, "ground_state": {"method": "r²SCAN", "program": "dft", "energy_above_hull_meV_per_atom": 31, "magnetic_order": "none"}, "notes_on_the_results": {"notes": ["By Löwdin's projections in the DFT code, Pt1's d orbitals hold 9.06 electrons, and dxy + dx²−y² − (dxz + dyz)/2 − dz² is −0.06, with z along the axis of Vzz; Pt2's d orbitals hold 9.10 electrons, and dxy + dx²−y² − (dxz + dyz)/2 − dz² is +0.10, with z along the axis of Vzz. These counts move charge from anions to cations, so they compare only between sites with like neighbours, and to about 0.03 electron. A positive imbalance makes Vzz more positive, but uneven p orbitals, which aren't counted, often outweigh it.", "The gradient at Pt1 and Pt2 is what is left of large parts that cancel.", "At La and Al, a coarser mesh of k-points may change the gradient by up to a quarter, or by 0.04 × 10²¹ V/m² where it is small.", "We haven't compared a gradient at Pt1 and Pt2 with measurement, so the known error doesn't cover it.", "The remaining notes are on the crystal's structure and ground state.", "Another structure of this formula, one from the Materials Project in space group P6/mmm, lies 31 meV per atom below the crystal."]}, "run_times": {"this_property": ["r²SCAN single point with electric field gradients (12 atoms, 900 k-points): 50 s on 4 vCPUs (Intel Xeon).", "r²SCAN single point with electric field gradients on a coarser k-mesh as a check (12 atoms, 420 k-points): 90 s on 4 vCPUs (Intel Xeon).", "r²SCAN single point (12 atoms, 420 k-points): 22 s on 16 vCPUs (Intel Xeon).", "Together these used 15 vCPU-minutes."]}}